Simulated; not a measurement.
{"film": "Ir", "face": "Ir(111)", "precursor": "Ir(C2H4)2Cp", "co_reactants": ["(CH3)3CNH2"], "abbreviations": {"CpH": "cyclopentadiene, C5H6", "Cp": "cyclopentadienyl, C5H5"}, "about": "A calculated cycle of thermal atomic layer deposition (ALD), in growth on one face of the film itself, so it says nothing of nucleation on another material. Its values are calculated, and use a measurement only where they say so. The precursor and the process may never have been tried, and volatility wasn't calculated. * marks an adsorbed species, (g) a gas and (s) a solid. Formulas show which atoms are joined, and no multiple bonds.", "caveat": "In rev-vdW-DF2's tests of this slab with Cl, CO and an adatom, a finer k-mesh than the energies' moved an energy of adsorption by up to 0.02 eV (1.0%), a wider cell (where the site was the same) by 0.05 eV (2.3%), and more held layers by 0.06 eV (2.9%), where the percentages are of those energies' mean size.", "series": ["Thermal ALD on Ir(111) with (CH3)3CNH2, in which the metal's precursor changes", "Thermal ALD on Ir(111) from Ir(C2H4)2Cp, in which the co-reactant changes", "Thermal ALD from Ir(C2H4)2Cp and (CH3)3CNH2, in which the film or its face changes"], "conditions": "Ir(C2H4)2Cp at 10 Pa for 2 s, then (CH3)3CNH2 at 100 Pa for 10 s, each followed by 5 s in vacuum.", "method": {"slab": "The slab was cut from the crystal at rev-vdW-DF2's lattice (a = 3.859 Å), and is 11.1 Å thick, with its lowest 67% of atoms held.", "dft": "Plane-wave PAW DFT in our DFT code. Each adsorbed fragment and each step was calculated alone on a slab about 11 to 14 Å wide. Learned potentials proposed poses and paths, and rev-vdW-DF2 gave the structures and the adsorbates' harmonic vibrations. r²SCAN+rVV10, optB88-vdW and RPBE are single points on those. optB88-vdW is close kin to rev-vdW-DF2, so their agreement shows little. RPBE has no dispersion, and can leave a molecule unbound on those structures, which acts as a false barrier to its landing, so its kinetics means little for bulky precursors.", "network": "The steps were listed by rule: the loss of each ligand, the scissions of small fragments, chosen transfers of H and of ligands, and the ways to volatile products. A step outside that list may be faster. A metal complex or silane that any of our cycles doses is taken only in the pose in which it lands, even where a step makes it on the face. Some have a form that is lower by 0.2 to about 2 eV, so such a step can be far too slow. A larger ligand breaks down only by the one or two routes that a rough search with the learned potential PET-MAD found easiest, and takes H in one order. That choice matters: for one Ru precursor, adding other cycles' carbon fragments cut the growth 7 to 600 times, and the precursor's own deposition thousands of times.", "rates": "Harmonic transition-state theory, on the adsorbates' own modes less a saddle's lowest, with those under 50 cm⁻¹ raised to that, and ideal gases with their full entropy. There's no tunnelling, and equivalent paths count once. Diffusion and a molecule's landing in its adsorbed state are assumed to have no barrier. An atom joins or leaves a solid, with no barrier, as a bare adatom. On a flat face a lone one usually lies well above the solid, so the last ligand may leave more easily at a real step or island. A metal atom can also do so with one of the face's O, as at a kink, and in a further run with one halogen. Either can give etching, which may or may not be real. Where DFT's layers of a compound film's own elements, or of Al or Zn, gather into islands, atoms also pass straight between those and the solids, which can speed etching as well as growth, though a step's values are a lone adatom's. Other atoms first have to leave theirs.", "simulation": "Our own mean-field rate equations, with 15 sites a nm² and nothing fitted to measurements, ran from the clean face for up to 100 cycles. Residues can go on building up for thousands, so even a growth that isn't marked as still changing may later fall, or stop. By-products never return, one with a metal, Si or B but no C or H leaves no faster than its vapour pressure in that functional allows (where it isn't also a reactant, and the calculated solids and 100 Pa of O2 can make it up; RPBE's is often many powers of ten above the others', and can give false etching), and the face keeps its structure. In a cycle, residues stay on top and block the face, and a solid that their chemical potentials favour is only noted. The precursor was also run by itself, on the steps that all its cycles on this face share, and once more with its metal's carbides, nitrides, oxides and phosphides free to grow and one atomic layer of the film within reach. Any carbon of its own can also become graphite, with no barrier, in a third such run, and in no other. In those three its own O, and its N except on a nitride, are crowded as its other fragments are. No other solid has a surface of its own, so the model can miss the growth of an oxide that ends a real window. The cycles ended sooner only where they repeated exactly, or were very slow to integrate. Any others are marked as still changing if their deposit varied by over 5% plus 0.005 atoms a nm² in the last 30, unless they swing. A swing's mean can depend on the time steps. Bare foreign adatoms that are under 1e-20 a site name no solid, unless the face also holds islands of them, or bare carbon chains.", "crowding": "A fragment's binding weakens as in DFT's layers of it, or of one with the same two or more atoms other than H, and steeply beyond the densest, which a small cell can make too sharp for a large ligand. Any other, and NH3, is raised by the layer's spreading pressure times its van der Waals footprint, and if it's volatile by at most its binding. Any attraction in DFT's layers is left out, unless single atoms gather into islands. A gas with a calculated vapour pressure counts as volatile above 1e-4 Pa, a sharp switch that can itself start or stop the growth. Only this cycle's own layers lend their curves, so another cycle on this face may crowd the same fragment differently. A molecule that may lie on top of the layer takes almost no room, so one that evaporates slowly can pile up past a layer. A metal complex's saddle is raised as its reactants are, and any other by the mean of its two sides. There are no hydrogen bonds between unlike species, so NH3 and H2O are hindered too much. In 5678 of our rev-vdW-DF2 calculations of a fragment or a saddle in a layer of another, made after this rule was chosen, the mean rise was 0.52 eV, and 0.80 eV by this rule, whose mean error was 0.50 eV (77% of the rises' mean size). 40% of those layers were of O, CO, Cl or F, and 75% on pure metals. A full layer can jam, since a step's products need their whole size in it, which can give a false lack of growth. Growth can be very sensitive to those sizes: making one residue 7% smaller cut one cycle's a hundredfold, and giving fragments that differ only in H their own sizes, in place of one, moved some onsets by over 200 K, in several functionals alike. The model also assumes that H crowds only H, that bare metal atoms crowd only each other, that a co-reactant's own O, N, halogen, Si, B, Al or Zn species crowd only each other (but for O beside a halide or oxide precursor), and that all the rest crowd each other. In DFT's layers those groups do crowd each other. The assumption stands in for a real layer's defects and for reactions on top of it, so the groups' amounts can add up to more than a real face holds. One further run has a single group. Where a layer was calculated in two cells, and its lone fragment binds more strongly in the wider one than in the narrower, that gain is left out, as is any smaller repulsion."}, "checks_against_measurements": ["This model missed our pass mark against published processes (70% of each outcome right, and temperatures within 50 K, better than guessing their median and 75% in order). So did an earlier version, whose cases guided its changes. It ran at its own doses, on flat faces, and is fitted to no case, but wasn't built blind to any. Growth counted, self-limited or not, at any temperature that the paper tried, unless one foreign solid stayed favoured. The figures are rev-vdW-DF2's. Its new cases are too few for a pass. Of 6 processes that grew the metal, it grew it in 3, but all of those are just old cases with one more dose. In 6 that grew an oxide or a nitride, it grew no metal, but nothing else either. For 7 precursors, its temperatures of decomposition were a mean 219 K from the published ones (42% of the absolute temperature; +162 K with its sign), or 120 K (23%; +40 K) if their carbon can become graphite, against 85 K for guessing their median. Many of the published ones are only upper bounds, and one is disputed. On the old cases, which are no test of the changes, it grew the metal in 19 of the 24 that did (RPBE in 4, and rev-vdW-DF2 in 2 if every adsorbate crowds every other), and wrongly in 3 of the 11 that didn't. It was off by 78 K (16%; +58 K) in 18 lowest reported temperatures of growth, against 47 K for guessing, and by 267 K (50%; +255 K) in 8 of decomposition, or 126 K (24%; +37 K) with graphite, against 86 K. Temperatures outside 50 to 650 °C count as those ends, and without graphite 9 of the 15 precursors didn't decompose below 650 °C. Most of the processes that grew the metal burn the ligands of Ru, Rh or Ir, and none confirms the model's growth from a chloride, or of a silicide or an aluminide.", "Against the tabulated enthalpies of 26 whole reactions of 12 precursors (halides, carbonyls and RuO₄), for each molecule of precursor, the mean absolute error was 1.57 eV (47% of the mean size) in rev-vdW-DF2, 1.59 (47%) in r²SCAN+rVV10, 1.94 (57%) in optB88-vdW and 1.76 (52%) in RPBE. Every one was too far uphill in every method, so the methods' spread doesn't show this error. VASP repeated three of them in all but RPBE, and was a further 0.05 to 0.36 eV uphill (2% to 13% of the error). In rev-vdW-DF2, 93 differences between them of over 0.3 eV (5.1 on average) were 15% off, and 95% had the right sign. So rev-vdW-DF2 missed our pass mark (0.5 eV and 15%). For 3 that burn two precursors' ligands, the mean absolute error was 5.53 eV (8.9% of the mean size) in rev-vdW-DF2, 4.46 (7.1%) in r²SCAN+rVV10, 5.67 (9.1%) in optB88-vdW and 4.88 (7.8%) in RPBE. So rev-vdW-DF2 missed our pass mark (the same).", "Against 15 barriers of small molecules on Ru, Rh, Ir and NiAl, derived from measurements (three are those of functionals that match molecular beams, one of them RPBE), the mean absolute error was 0.41 eV (46% of the mean size) in rev-vdW-DF2, 0.50 (55%) in r²SCAN+rVV10, 0.35 (39%) in optB88-vdW and 0.16 (18%) in RPBE. On average rev-vdW-DF2 put the 7 from the gas 0.56 eV (77%) too low, the 5 splittings on the surface 0.29 eV (31%) too low and the 3 recombinations 0.28 eV (22%) too high. In rev-vdW-DF2, 29 differences between them of over 0.2 eV (0.87 on average) were 58% off, and 86% had the right sign. So rev-vdW-DF2 missed our pass mark (0.2 eV and 25%, with differences under 50% off and 85% right in sign). RPBE met it. Trends between faces are barely tested. No measured case had a halogen, a precursor or a large ligand, or was on Mo or a silicide.", "Against 9 binding energies of H, O and small molecules on Ru, Rh and Ir, derived from measurements, the mean absolute error was 0.33 eV (29% of the mean size) in rev-vdW-DF2, 0.49 (43%) in r²SCAN+rVV10, 0.33 (29%) in optB88-vdW and 0.29 (25%) in RPBE. In rev-vdW-DF2, all of them were too strong. RPBE's error is mostly that of NH₃ and two alkanes, which it binds too weakly or not at all. In rev-vdW-DF2, 7 differences between them of over 0.2 eV (0.61 on average) were 25% off, and 100% had the right sign. So rev-vdW-DF2 missed our pass mark (0.2 eV and 25%, with differences under 50% off and 85% right in sign). Trends between faces are barely tested. No measured case had a halogen, a precursor or a large ligand, or was on Mo or a compound."], "this_network": {"fragments": 87, "steps": {"with a saddle": 126, "with no saddle on their lowest proposed path": 1, "with an estimated top": 4}, "layers": 14}, "how_steps_are_given": "Each functional's list is the reaction energy and the barrier (electronic, in eV), and log10 of the rate constant per second at 200, 300 and 400 °C. All are for the bare face, and count from reactants that lie apart, so crowding changes them. A rate is the constant times each reactant's coverage, and a landing's is for one site at its dose's pressure. The bonds and the prefactor are rev-vdW-DF2's, and the prefactor goes with the electronic barrier at 300 °C. The lists of fastest steps rank only scissions, chosen transfers and desorption, and not additions or most other reverse steps, which may be faster.", "cycle": {"simulation": "rev-vdW-DF2's at 400 °C", "outcome": "no growth of Ir, with solid C favoured", "route": "A closed route for one unit of film, which doesn't run at any useful rate. It's pieced together from the commonest steps in any of that simulation's cycles, with a preference for taking up a co-reactant and for ordinary by-products.", "net": {"reaction": "Ir(C2H4)2Cp(g) + 5/4 (CH3)3CNH2(g) → Ir(s) + 51/8 C2H4(g) + 5/4 HCN(g)", "electronic energy, and free energy at 200, 300 and 400 °C with each gas at 1 bar, in eV": {"rev-vdW-DF2": [4.98, 0.27, -0.61, -1.47], "r²SCAN+rVV10": [5.56, 0.84, -0.03, -0.9], "optB88-vdW": [4.63, -0.09, -0.96, -1.83], "RPBE": [3.62, -1.1, -1.97, -2.84]}, "agreement": "The functionals agree on the sign at 300 °C, where they differ by up to 1.94 eV, or 217% of its mean size.", "by_other_methods": {"about": "Enthalpy at 298 K, partly from measurement. The gases and the solid's free atoms are in each method, in Gaussians, with rev-vdW-DF2's vibrations. The atoms condense by their elements' measured enthalpies of sublimation (CRC Handbook, 2000), and a compound forms from its elements in rev-vdW-DF2. It has no spin–orbit coupling, whose lowering of a heavy atom would put deposition further downhill. No rate or simulation uses it. Against the tabulated enthalpies of 12 reductions of gaseous halides and oxides by H₂, the mean absolute error was 0.46 eV (20% of the mean size) in ωB97M-V, 0.55 (23%) in ωB97M(2) and 0.35 (15%) in CCSD(T). So ωB97M-V missed our pass mark (0.5 eV and 15%). On the 26 reactions by which the slabs' methods were checked, the mean absolute error was 0.72 eV (21% of the mean size) in ωB97M-V, 0.85 (25%) in ωB97M(2) and 0.32 (9.4%) in CCSD(T). On the 3 that burn ligands, the mean absolute error was 1.68 eV (2.7% of the mean size) in ωB97M-V, 1.68 (2.7%) in ωB97M(2) and 0.32 (2.1%) in CCSD(T) (on the 1 that gave a value). No scored case had Rh or Ir.", "enthalpy_at_25_°C_eV": {"CCSD(T)": 4.51, "ωB97M-V": 4.57, "ωB97M(2)": 5.36}}}, "doses": [{"dose": "Ir(C2H4)2Cp", "sum": "Ir(C2H4)2Cp(g) + 5/4 CH3C(C)C* + 35/4 H* → Ir(s) + 51/8 C2H4(g) + 5/4 C*", "steps": [{"step": "Ir(C2H4)2Cp(g) → Ir(C2H4)2(Cp)*", "rev-vdW-DF2": [-1.07, 0.0, 3.7, 3.6, 3.6], "r²SCAN+rVV10": [-1.4, 0.0, 3.7, 3.6, 3.6], "optB88-vdW": [-1.12, 0.0, 3.7, 3.6, 3.6], "RPBE": [0.33, 0.33, -5.7, -5.0, -4.4]}, {"step": "Ir(C2H4)2(Cp)* → Ir(cyclo[CCHCHCHCH])(C2H4)2* + H*", "note": "Its lowest proposed path had no saddle. Any further barrier is the height of a pose on that path over the lowest one.", "rev-vdW-DF2": [-2.71, 0.16, 11.9, 12.1, 12.3], "r²SCAN+rVV10": [-3.01, 0.17, 11.8, 12.1, 12.2], "optB88-vdW": [-2.52, 0.18, 11.7, 12.0, 12.1], "RPBE": [-1.62, 0.3, 10.5, 11.0, 11.3], "log10_prefactor": 13.6}, {"step": "Ir(cyclo[CCHCHCHCH])(C2H4)2* → Ir(C2H4)2* + cyclo[CCHCHCHCH]*", "rev-vdW-DF2": [0.58, 0.83, 5.3, 6.8, 7.8], "r²SCAN+rVV10": [0.5, 0.88, 4.7, 6.3, 7.4], "optB88-vdW": [0.6, 0.73, 6.3, 7.6, 8.5], "RPBE": [0.51, 0.69, 6.7, 8.0, 8.9], "bonds_at_the_saddle": "Ir–C 3.17 Å", "log10_prefactor": 14.0}, {"step": "Ir(C2H4)2* → Ir(C2H4)* + C2H4*", "rev-vdW-DF2": [-0.24, 0.26, 10.0, 10.4, 10.7], "r²SCAN+rVV10": [-0.21, 0.28, 9.7, 10.2, 10.5], "optB88-vdW": [-0.24, 0.27, 9.8, 10.3, 10.6], "RPBE": [-0.31, 0.32, 9.4, 9.9, 10.2], "bonds_at_the_saddle": "Ir–C 2.86 Å", "log10_prefactor": 12.7}, {"step": "cyclo[CCHCHCHCH]* → CHCHCHCHC*", "rev-vdW-DF2": [-0.77, 0.88, 4.1, 5.6, 6.8], "r²SCAN+rVV10": [-0.87, 0.86, 4.3, 5.9, 7.0], "optB88-vdW": [-0.73, 0.92, 3.6, 5.3, 6.5], "RPBE": [-0.75, 0.9, 3.9, 5.5, 6.7], "bonds_at_the_saddle": "C–C 2.00 Å", "log10_prefactor": 13.4}, {"step": "CHCHCHCHC* → CCHCHCHC* + H*", "rev-vdW-DF2": [-0.17, 0.52, 9.1, 9.9, 10.5], "r²SCAN+rVV10": [-0.21, 0.49, 9.4, 10.2, 10.7], "optB88-vdW": [-0.2, 0.55, 8.8, 9.7, 10.3], "RPBE": [-0.25, 0.49, 9.4, 10.1, 10.7], "bonds_at_the_saddle": "C–H 1.32 Å", "log10_prefactor": 14.4}, {"step": "CCHCHCHC* → CHCHCHC* + C*", "rev-vdW-DF2": [0.59, 1.66, -4.9, -1.9, 0.2], "r²SCAN+rVV10": [0.45, 1.64, -4.8, -1.8, 0.3], "optB88-vdW": [0.71, 1.67, -5.1, -2.1, 0.1], "RPBE": [0.73, 1.72, -5.6, -2.5, -0.3], "bonds_at_the_saddle": "C–C 2.58 Å", "log10_prefactor": 12.6}, {"step": "CH3C(C)C* → CH3CC* + C*", "times": "5/4", "rev-vdW-DF2": [0.09, 1.1, 2.5, 4.4, 5.9], "r²SCAN+rVV10": [-0.06, 1.11, 2.4, 4.4, 5.8], "optB88-vdW": [0.1, 1.1, 2.5, 4.4, 5.9], "RPBE": [0.11, 1.12, 2.3, 4.3, 5.7], "bonds_at_the_saddle": "C–C 2.18 Å", "log10_prefactor": 14.1}, {"step": "CHCHCHC* → CCHCHC* + H*", "rev-vdW-DF2": [-0.28, 0.32, 11.0, 11.4, 11.7], "r²SCAN+rVV10": [-0.36, 0.27, 11.6, 11.9, 12.1], "optB88-vdW": [-0.21, 0.43, 9.9, 10.5, 11.0], "RPBE": [-0.22, 0.39, 10.3, 10.8, 11.2], "bonds_at_the_saddle": "C–H 1.46 Å", "log10_prefactor": 14.3}, {"step": "CCHCHC* → CHCHC* + C*", "rev-vdW-DF2": [0.53, 1.65, -3.9, -0.9, 1.2], "r²SCAN+rVV10": [0.42, 1.69, -4.3, -1.3, 0.9], "optB88-vdW": [0.54, 1.65, -4.0, -0.9, 1.2], "RPBE": [0.57, 1.69, -4.3, -1.2, 0.9], "bonds_at_the_saddle": "C–C 2.13 Å", "log10_prefactor": 13.6}, {"step": "Ir(C2H4)* → Ir* + C2H4*", "rev-vdW-DF2": [0.68, 1.09, 0.6, 2.5, 3.9], "r²SCAN+rVV10": [0.74, 1.11, 0.4, 2.4, 3.8], "optB88-vdW": [0.67, 1.12, 0.3, 2.3, 3.7], "RPBE": [1.04, 1.48, -3.6, -0.9, 1.0], "bonds_at_the_saddle": "Ir–C 2.36 Å", "log10_prefactor": 12.1}, {"step": "CHCHC* → CHC* + CH*", "rev-vdW-DF2": [0.0, 1.27, 0.6, 2.9, 4.5], "r²SCAN+rVV10": [-0.08, 1.32, 0.2, 2.5, 4.1], "optB88-vdW": [0.05, 1.3, 0.4, 2.7, 4.3], "RPBE": [0.01, 1.29, 0.5, 2.8, 4.4], "bonds_at_the_saddle": "C–C 2.00 Å", "log10_prefactor": 14.1}, {"step": "CH3CC* → CH3C* + C*", "times": "5/4", "rev-vdW-DF2": [-0.75, 0.71, 5.7, 6.9, 7.8], "r²SCAN+rVV10": [-0.83, 0.73, 5.4, 6.7, 7.6], "optB88-vdW": [-0.71, 0.77, 5.0, 6.4, 7.3], "RPBE": [-0.67, 0.77, 5.1, 6.4, 7.4], "bonds_at_the_saddle": "C–C 1.92 Å", "log10_prefactor": 13.1}, {"step": "CH3C* → CH2C* + H*", "times": "5/4", "rev-vdW-DF2": [0.2, 0.93, 3.9, 5.5, 6.6], "r²SCAN+rVV10": [0.08, 0.85, 4.8, 6.2, 7.1], "optB88-vdW": [0.26, 1.02, 3.0, 4.7, 5.9], "RPBE": [0.36, 1.09, 2.2, 4.1, 5.4], "bonds_at_the_saddle": "C–H 1.57 Å", "log10_prefactor": 13.6}, {"step": "CH2C* + H* → CH2CH*", "times": "5/4", "rev-vdW-DF2": [0.45, 0.62, 6.2, 7.3, 8.1], "r²SCAN+rVV10": [0.6, 0.64, 5.5, 6.8, 7.7], "optB88-vdW": [0.39, 0.65, 6.0, 7.1, 8.0], "RPBE": [0.42, 0.62, 6.3, 7.4, 8.2], "bonds_at_the_saddle": "C–H 1.39 Å", "log10_prefactor": 12.8}, {"step": "CHC* → CH* + C*", "rev-vdW-DF2": [-0.72, 0.72, 5.1, 6.4, 7.3], "r²SCAN+rVV10": [-0.79, 0.73, 5.1, 6.4, 7.3], "optB88-vdW": [-0.68, 0.74, 5.0, 6.3, 7.2], "RPBE": [-0.65, 0.76, 4.8, 6.1, 7.1], "bonds_at_the_saddle": "C–C 2.29 Å", "log10_prefactor": 12.8}, {"step": "C* + H* → CH*", "times": "17/4", "rev-vdW-DF2": [-0.47, 0.63, 6.5, 7.6, 8.4], "r²SCAN+rVV10": [-0.37, 0.68, 6.0, 7.2, 8.1], "optB88-vdW": [-0.5, 0.66, 6.2, 7.3, 8.2], "RPBE": [-0.54, 0.62, 6.6, 7.7, 8.5], "bonds_at_the_saddle": "C–H 1.53 Å", "log10_prefactor": 13.2}, {"step": "2 CH* → C2H2*", "times": "25/8", "rev-vdW-DF2": [0.63, 1.26, -0.6, 1.8, 3.5], "r²SCAN+rVV10": [0.71, 1.31, -1.2, 1.3, 3.0], "optB88-vdW": [0.56, 1.23, -0.3, 2.0, 3.6], "RPBE": [0.58, 1.23, -0.3, 2.0, 3.6], "bonds_at_the_saddle": "C–C 2.33 Å", "log10_prefactor": 12.9}, {"step": "C2H2* + H* → CH2CH*", "times": "25/8", "rev-vdW-DF2": [0.35, 0.67, 5.7, 6.9, 7.8], "r²SCAN+rVV10": [0.48, 0.69, 5.4, 6.7, 7.6], "optB88-vdW": [0.29, 0.71, 5.3, 6.6, 7.5], "RPBE": [0.29, 0.67, 5.7, 6.9, 7.8], "bonds_at_the_saddle": "C–H 1.37 Å", "log10_prefactor": 12.8}, {"step": "CH2CH* + H* → C2H4*", "times": "35/8", "rev-vdW-DF2": [0.17, 0.45, 8.0, 8.8, 9.4], "r²SCAN+rVV10": [0.25, 0.45, 8.0, 8.8, 9.4], "optB88-vdW": [0.08, 0.48, 7.6, 8.5, 9.2], "RPBE": [0.06, 0.45, 8.0, 8.8, 9.4], "bonds_at_the_saddle": "C–H 1.48 Å", "log10_prefactor": 12.7}, {"step": "C2H4* → C2H4(g)", "times": "51/8", "rev-vdW-DF2": [1.39, 1.39, 2.7, 5.1, 6.8], "r²SCAN+rVV10": [1.6, 1.6, 0.4, 3.2, 5.2], "optB88-vdW": [1.35, 1.35, 3.1, 5.5, 7.1], "RPBE": [0.61, 0.61, 11.0, 12.0, 12.7], "log10_prefactor": 17.3}, {"step": "Ir* → Ir(s)", "reaction_energy_eV": {"rev-vdW-DF2": -1.83, "r²SCAN+rVV10": -1.93, "optB88-vdW": -1.73, "RPBE": -1.72}}]}, {"dose": "(CH3)3CNH2", "sum": "5/4 (CH3)3CNH2(g) + 5/4 C* → 5/4 CH3C(C)C* + 5/4 HCN(g) + 35/4 H*", "steps": [{"step": "(CH3)3CNH2(g) → (CH3)3CNH2*", "times": "5/4", "rev-vdW-DF2": [-1.57, 0.0, 5.0, 4.9, 4.9], "r²SCAN+rVV10": [-1.83, 0.0, 5.0, 4.9, 4.9], "optB88-vdW": [-1.62, 0.0, 5.0, 4.9, 4.9], "RPBE": [-0.43, 0.0, 4.1, 3.5, 3.2]}, {"step": "(CH3)3CNH2* → CH3C(CH2)(CH3)NH2* + H*", "times": "5/4", "rev-vdW-DF2": [-0.23, 0.63, 7.0, 8.0, 8.7], "r²SCAN+rVV10": [-0.35, 0.56, 7.8, 8.6, 9.2], "optB88-vdW": [-0.16, 0.75, 5.7, 6.9, 7.8], "RPBE": [0.06, 0.9, 4.2, 5.7, 6.7], "bonds_at_the_saddle": "C–H 1.48 Å", "log10_prefactor": 13.5}, {"step": "CH3C(CH2)(CH3)NH2* → CH3C(CH)(CH3)NH2* + H*", "times": "5/4", "rev-vdW-DF2": [-0.25, 0.37, 10.0, 10.5, 10.9], "r²SCAN+rVV10": [-0.32, 0.31, 10.6, 11.0, 11.3], "optB88-vdW": [-0.17, 0.47, 8.9, 9.6, 10.1], "RPBE": [-0.16, 0.46, 8.9, 9.7, 10.2], "bonds_at_the_saddle": "C–H 1.47 Å", "log10_prefactor": 13.7}, {"step": "CH3C(CH)(CH3)NH2* → CH3C(C)(CH3)NH2* + H*", "times": "5/4", "rev-vdW-DF2": [-0.16, 0.48, 9.4, 10.1, 10.6], "r²SCAN+rVV10": [-0.24, 0.44, 9.9, 10.5, 11.0], "optB88-vdW": [-0.09, 0.55, 8.7, 9.5, 10.1], "RPBE": [-0.1, 0.55, 8.7, 9.5, 10.1], "bonds_at_the_saddle": "C–H 1.50 Å", "log10_prefactor": 14.3}, {"step": "CH3C(C)(CH3)NH2* → CH3C(C)CH3* + NH2*", "times": "5/4", "rev-vdW-DF2": [-0.23, 0.98, 5.4, 7.0, 8.2], "r²SCAN+rVV10": [-0.32, 1.09, 4.2, 6.0, 7.4], "optB88-vdW": [-0.21, 0.89, 6.3, 7.8, 8.9], "RPBE": [-0.14, 0.89, 6.3, 7.8, 8.9], "bonds_at_the_saddle": "C–N 2.55 Å", "log10_prefactor": 15.6}, {"step": "CH3C(C)CH3* → CH3C(C)CH2* + H*", "times": "5/4", "rev-vdW-DF2": [-0.01, 0.75, 5.8, 7.0, 7.9], "r²SCAN+rVV10": [-0.07, 0.71, 6.2, 7.3, 8.1], "optB88-vdW": [0.05, 0.85, 4.7, 6.1, 7.1], "RPBE": [0.14, 0.89, 4.3, 5.7, 6.8], "bonds_at_the_saddle": "C–H 1.47 Å", "log10_prefactor": 13.6}, {"step": "CH3C(C)CH2* → CH3C(C)CH* + H*", "times": "5/4", "rev-vdW-DF2": [0.07, 0.68, 7.1, 8.2, 9.0], "r²SCAN+rVV10": [-0.04, 0.6, 7.9, 8.9, 9.5], "optB88-vdW": [0.15, 0.79, 5.9, 7.2, 8.1], "RPBE": [0.13, 0.74, 6.5, 7.7, 8.5], "bonds_at_the_saddle": "C–H 1.46 Å", "log10_prefactor": 14.2}, {"step": "CH3C(C)CH* → CH3C(C)C* + H*", "times": "5/4", "rev-vdW-DF2": [0.35, 0.85, 5.3, 6.7, 7.7], "r²SCAN+rVV10": [0.31, 0.83, 5.5, 6.9, 7.8], "optB88-vdW": [0.4, 0.94, 4.4, 5.9, 7.0], "RPBE": [0.4, 0.92, 4.6, 6.1, 7.1], "bonds_at_the_saddle": "C–H 1.54 Å", "log10_prefactor": 14.2}, {"step": "NH2* → NH* + H*", "times": "5/4", "rev-vdW-DF2": [-0.21, 1.04, 3.8, 5.5, 6.6], "r²SCAN+rVV10": [-0.25, 1.05, 3.7, 5.4, 6.6], "optB88-vdW": [-0.19, 1.1, 3.2, 5.0, 6.2], "RPBE": [-0.15, 1.13, 2.9, 4.7, 6.0], "bonds_at_the_saddle": "N–H 1.36 Å", "log10_prefactor": 14.6}, {"step": "NH* → H* + N*", "times": "5/4", "rev-vdW-DF2": [0.21, 1.19, 2.1, 4.1, 5.5], "r²SCAN+rVV10": [0.14, 1.21, 2.0, 4.0, 5.4], "optB88-vdW": [0.23, 1.24, 1.6, 3.7, 5.1], "RPBE": [0.23, 1.2, 2.1, 4.1, 5.5], "bonds_at_the_saddle": "N–H 1.41 Å", "log10_prefactor": 14.6}, {"step": "C* + H* → CH*", "times": "5/4", "values": "as above"}, {"step": "CH* + N* → HCN*", "times": "5/4", "rev-vdW-DF2": [0.89, 1.75, -5.2, -1.9, 0.4], "r²SCAN+rVV10": [0.99, 1.85, -6.3, -2.8, -0.4], "optB88-vdW": [0.82, 1.75, -5.2, -2.0, 0.3], "RPBE": [0.8, 1.7, -4.7, -1.5, 0.7], "bonds_at_the_saddle": "C–N 1.71 Å", "log10_prefactor": 13.5}, {"step": "HCN* → HCN(g)", "times": "5/4", "rev-vdW-DF2": [1.42, 1.42, 2.4, 5.0, 6.7], "r²SCAN+rVV10": [1.67, 1.67, -0.2, 2.8, 4.9], "optB88-vdW": [1.27, 1.27, 3.9, 6.2, 7.8], "RPBE": [0.67, 0.67, 10.3, 11.5, 12.3], "log10_prefactor": 17.4}]}]}, "competing_reactions": {"fastest_steps_of_each_reactant_and_ligand": {"Ir(C2H4)2(Cp)*": [{"step": "Ir(C2H4)2(Cp)* → Ir(cyclo[CCHCHCHCH])(C2H4)2* + H*", "values": "as above"}, {"step": "Ir(C2H4)2(Cp)* → Ir(C2H4)2Cp(g)", "rev-vdW-DF2": [1.07, 1.07, 7.5, 9.4, 10.7], "r²SCAN+rVV10": [1.4, 1.4, 4.0, 6.5, 8.2], "optB88-vdW": [1.12, 1.12, 6.9, 8.9, 10.3], "RPBE": [-0.33, 0.0, 13.0, 13.1, 13.1], "log10_prefactor": 18.8}, {"step": "Ir(C2H4)2(Cp)* → Ir(C2H4)2* + (Cp)*", "note": "Its top isn't a converged saddle, but is held where a learned potential's was.", "rev-vdW-DF2": [-2.73, 0.56, 8.2, 9.2, 9.9], "r²SCAN+rVV10": [-3.06, 0.61, 7.7, 8.8, 9.5], "optB88-vdW": [-2.58, 0.62, 7.6, 8.7, 9.5], "RPBE": [-1.78, 0.76, 6.1, 7.5, 8.4], "log10_prefactor": 14.1}], "(CH3)3CNH2*": [{"step": "(CH3)3CNH2* → CH3C(CH2)(CH3)NH2* + H*", "values": "as above"}, {"step": "(CH3)3CNH2* → (CH3)3CNH2(g)", "rev-vdW-DF2": [1.57, 1.57, 1.7, 4.4, 6.3], "r²SCAN+rVV10": [1.83, 1.83, -1.1, 2.1, 4.4], "optB88-vdW": [1.62, 1.62, 1.2, 4.0, 6.0], "RPBE": [0.43, 0.43, 13.0, 13.1, 13.1], "log10_prefactor": 18.2}], "C2H4*": [{"step": "C2H4* → CH2CH* + H*", "rev-vdW-DF2": [-0.17, 0.28, 10.9, 11.2, 11.4], "r²SCAN+rVV10": [-0.25, 0.2, 11.7, 11.8, 12.0], "optB88-vdW": [-0.08, 0.4, 9.6, 10.1, 10.5], "RPBE": [-0.06, 0.39, 9.7, 10.2, 10.6], "bonds_at_the_saddle": "C–H 1.48 Å", "log10_prefactor": 13.6}, {"step": "C2H4* → C2H4(g)", "values": "as above"}, {"step": "C2H4* → 2 CH2*", "rev-vdW-DF2": [0.34, 1.45, -1.7, 0.9, 2.8], "r²SCAN+rVV10": [0.27, 1.45, -1.7, 0.9, 2.8], "optB88-vdW": [0.41, 1.52, -2.4, 0.4, 2.3], "RPBE": [0.42, 1.54, -2.6, 0.2, 2.1], "bonds_at_the_saddle": "C–C 2.07 Å", "log10_prefactor": 13.7}], "(Cp)*": [{"step": "(Cp)* → cyclo[CCHCHCHCH]* + H*", "rev-vdW-DF2": [0.6, 1.15, 2.8, 4.7, 6.0], "r²SCAN+rVV10": [0.56, 1.15, 2.8, 4.7, 6.0], "optB88-vdW": [0.66, 1.21, 2.1, 4.1, 5.6], "RPBE": [0.68, 1.21, 2.2, 4.2, 5.6], "bonds_at_the_saddle": "C–H 1.57 Å", "log10_prefactor": 14.8}, {"step": "(Cp)* → CHCHCHCHCH*", "rev-vdW-DF2": [0.11, 1.13, 1.6, 3.7, 5.1], "r²SCAN+rVV10": [0.09, 1.17, 1.3, 3.4, 4.8], "optB88-vdW": [0.15, 1.19, 1.0, 3.2, 4.7], "RPBE": [0.19, 1.21, 0.9, 3.0, 4.5], "bonds_at_the_saddle": "C–C 2.02 Å", "log10_prefactor": 13.6}]}, "the_precursor_alone": {"about": "One dose and purge of the precursor on the clean face at 400 °C, in rev-vdW-DF2's simulation.", "gases_given_off_less_taken_up_per_nm2": {"H2(g)": 7.0, "Ir(C2H4)2Cp(g)": -1.9, "C2H4(g)": 0.46}, "left_on_each_nm2": {"CCHCHC*": 2.9, "CCHCHCHC*": 0.77, "C*": 0.15}, "one_of_its_routes": "Ir(C2H4)2Cp(g) → Ir(s) + CCHCHCHC* + 2 C2H4(g) + H2(g)", "steps": [{"step": "Ir(C2H4)2Cp(g) → Ir(C2H4)2(Cp)*", "values": "as above"}, {"step": "Ir(C2H4)2(Cp)* → Ir(cyclo[CCHCHCHCH])(C2H4)2* + H*", "values": "as above"}, {"step": "Ir(cyclo[CCHCHCHCH])(C2H4)2* → Ir(C2H4)2* + cyclo[CCHCHCHCH]*", "values": "as above"}, {"step": "Ir(C2H4)2* → Ir(C2H4)* + C2H4*", "values": "as above"}, {"step": "cyclo[CCHCHCHCH]* → CHCHCHCHC*", "values": "as above"}, {"step": "CHCHCHCHC* → CCHCHCHC* + H*", "values": "as above"}, {"step": "Ir(C2H4)* → Ir* + C2H4*", "values": "as above"}, {"step": "C2H4* → C2H4(g)", "times": "2", "values": "as above"}, {"step": "2 H* → H2*", "rev-vdW-DF2": [0.96, 1.01, 4.0, 6.0, 7.3], "r²SCAN+rVV10": [1.18, 1.19, 2.2, 4.4, 6.0], "optB88-vdW": [0.88, 0.95, 4.7, 6.5, 7.8], "RPBE": [0.77, 0.93, 4.9, 6.7, 7.9], "bonds_at_the_saddle": "H–H 0.76 Å", "log10_prefactor": 14.9}, {"step": "H2* → H2(g)", "rev-vdW-DF2": [0.05, 0.05, 11.1, 11.0, 11.0], "r²SCAN+rVV10": [0.06, 0.06, 11.0, 10.9, 10.9], "optB88-vdW": [0.06, 0.06, 11.0, 10.9, 10.9], "RPBE": [-0.02, 0.0, 11.8, 11.6, 11.5], "log10_prefactor": 11.4}, {"step": "Ir* → Ir(s)", "values": "as above"}]}, "by_thermodynamics": {"about": "Each reactant's most favourable overall reaction by itself or with the film, whatever its rate, among the calculated solids and this network's gases, by rev-vdW-DF2's free energy at 300 °C.", "Ir(C2H4)2Cp": {"reaction": "Ir(C2H4)2Cp(g) → Ir(s) + 23/4 C(s) + 13/4 CH4(g)", "electronic energy, and free energy at 200, 300 and 400 °C with each gas at 1 bar, in eV": {"rev-vdW-DF2": [-5.13, -6.44, -6.68, -6.92], "r²SCAN+rVV10": [-5.27, -6.58, -6.82, -7.06], "optB88-vdW": [-5.21, -6.52, -6.77, -7.0], "RPBE": [-4.32, -5.63, -5.88, -6.11]}, "agreement": "The functionals agree on the sign at 300 °C, where they differ by up to 0.94 eV, or 14% of its mean size."}, "(CH3)3CNH2": {"reaction": "(CH3)3CNH2(g) → 5/4 C(s) + 1/2 N2(g) + 11/4 CH4(g)", "electronic energy, and free energy at 200, 300 and 400 °C with each gas at 1 bar, in eV": {"rev-vdW-DF2": [-0.53, -2.19, -2.48, -2.77], "r²SCAN+rVV10": [-0.49, -2.15, -2.44, -2.73], "optB88-vdW": [-0.62, -2.29, -2.58, -2.87], "RPBE": [-0.92, -2.58, -2.88, -3.17]}, "agreement": "The functionals agree on the sign at 300 °C, where they differ by up to 0.44 eV, or 17% of its mean size."}}, "decomposition_in_the_gas": {"method": "Single points in Gaussian bases in our DFT code, on PBE0-D3(BJ) structures, for the single steps that a search with the learned potential OrbMol-v2 found likeliest. Saddles have transition-state theory's rates, and bonds that break without one a ceiling, from rejoining at every collision. The rates are for 10 Pa of the vapour in 100 Pa of N2, and are forward ones alone, so less is lost where the products rejoin. Surfaces, chains and routes of several steps aren't counted, and can be far faster. Against 5 measured rates of silanes' and aluminium alkyls' eliminations at high pressure, the rates were off by a mean factor of 18.1 in ωB97M-V, 19.8 in PBE0-D3(BJ) and 86.0 in r²SCAN-D4. As free-energy barriers, in ωB97M-V, 8 differences between them of over 0.2 eV (0.68 on average) were 29% off, and 100% had the right sign. So ωB97M-V missed our pass mark (tenfold, with differences under 50% off and 85% right in sign). No transition metal's rate was checked, nor the slowing at low pressure. These rates aren't in the simulation.", "Ir(C2H4)2Cp": {"fastest_at_400_°C": "Ir(C2H4)2Cp → Ir(C2H4)Cp + C2H4", "log10 of a ceiling on the calculated channels' forward rate per second at 200, 300 and 400 °C": {"ωB97M-V": [-3.6, 0.2, 2.9], "PBE0-D3(BJ)": [-4.6, -0.6, 2.2], "r²SCAN-D4": [-4.5, -0.5, 2.4], "ωB97M(2)": [-5.3, -1.1, 1.8], "CCSD(T)": [-4.0, -0.1, 2.7]}}, "(CH3)3CNH2": {"fastest_at_400_°C": "(CH3)3CNH2 → CH3C(CH3)NH2 + CH3", "log10 of a ceiling on the calculated channels' forward rate per second at 200, 300 and 400 °C": {"ωB97M-V": [-17.9, -11.6, -7.0], "PBE0-D3(BJ)": [-16.1, -9.9, -5.6], "r²SCAN-D4": [-13.8, -7.9, -3.9], "ωB97M(2)": [-18.6, -12.3, -7.6], "CCSD(T)": [-18.3, -11.8, -7.1]}}}}, "simulated_growth": {"about": "Simulated every 25 °C. Growth is the metal's atoms a nm² in the last cycle, and counts from 0.15. It's unlimited, as in chemical vapour deposition, if it's over 30 or if a dose of the precursor by itself still deposits over a quarter as much after 200 to 1,900 s of it, on the shared steps, which lack any traps or routes that this cycle's add. That deposit may then still be changing, by tenfold or more. What one reactant deposits otherwise is named at about that share, and etching is a net loss of the metal. Such rates assume an endless supply of gas. Self-limited growth needn't be saturated, since the cycle may clear the residues that stop a reactant by itself. A window is where growth is self-limited, the metal's share of the deposit is within 9 at.% of the film's, the precursor doesn't go on depositing with its residues, and no foreign solid is named. One is named only if it's favoured at the end of every dose (in unlimited growth, of the precursor's), among the elements and the incomplete set of compounds, nearly all binary, that were calculated. The face also has to hold over one atom a nm² of each of its foreign elements, even if only in whole ligands, so a solid may be favoured within a window too. Of several, the one that gains most for each of its atoms is named, though another may be more stable. All four functionals put every checked deposition from a halide, a carbonyl or RuO4 too far uphill, by about half of its enthalpy's mean size, so a lack of growth, or etching, may be false even where they agree.", "doubt": "The precursor's carbon has no sink in the model's main runs, so any that stays shuts the face, and limits the growth by assumption. A lack of deposition by the precursor alone, or a window's upper end, is therefore no sign that it's stable. In the other limit, if its carbon can also become graphite with no barrier, which may be too easy, the precursor alone first goes on depositing at 400 °C in rev-vdW-DF2. Only bare C atoms and chains become graphite, so any other fragments can jam the face, and delay that by over 100 K.", "rev-vdW-DF2": {"outcomes": {"50 to 650 °C": "no growth of Ir, with solid C favoured"}, "°C": [100, 150, 200, 250, 300, 350, 400], "Ir in a cycle": [0, 0, 0, 0, 0, 0, 0], "Ir from the precursor alone, with no sink for its carbon": [0, 0.0092, 0.013, 0, 0, 0, 0], "Ir from the precursor alone, if its residues can form solids, and its carbon graphite, with no barrier": [0, 0.0069, 0.0083, 0, 0, 0, 3.0], "C left in broken ligands by its first dose": [9.1, 8.0, 11, 13, 15, 16, 16], "at_400_°C_where_the_cycles_give_no_growth": {"left_on_each_nm2": {"CCHCHC*": 4.2, "N*": 0.42, "CCHCHCHC*": 0.12}}}, "r²SCAN+rVV10": {"outcomes": {"50 to 650 °C": "no growth of Ir, with solid C favoured"}, "°C": [100, 150, 200, 250, 300, 350, 400], "Ir in a cycle": [0, 0, 0, 0, 0, 0, 0], "Ir from the precursor alone, with no sink for its carbon": [0, 0, 0.0091, 0, 0, 0, 0], "Ir from the precursor alone, if its residues can form solids, and its carbon graphite, with no barrier": [0, 0.0053, 0.0053, 0, 0, 0, 0.017], "C left in broken ligands by its first dose": [9.2, 9.1, 9.8, 14, 16, 16, 16], "at_400_°C_where_the_cycles_give_no_growth": {"left_on_each_nm2": {"CCHCHC*": 3.4, "CCHCHCHC*": 0.88, "N*": 0.49}}}, "optB88-vdW": {"outcomes": {"50 to 650 °C": "no growth of Ir, with solid C favoured"}, "°C": [100, 150, 200, 250, 300, 350, 400], "Ir in a cycle": [0, 0.0064, 0, 0, 0, 0, 0], "Ir from the precursor alone, with no sink for its carbon": [0, 0.0074, 0.0082, 0, 0, 0, 0], "Ir from the precursor alone, if its residues can form solids, and its carbon graphite, with no barrier": [0, 0.014, 0.0059, 0, 0, 0, 2.9], "C left in broken ligands by its first dose": [8.9, 5.6, 7.0, 14, 15, 15, 16], "at_400_°C_where_the_cycles_give_no_growth": {"left_on_each_nm2": {"CCHCHC*": 4.4, "N*": 0.33}, "most_limiting_step": "Ir(cyclo[CCHCHCHCH])(C2H4)2* → Ir(C2H4)2* + cyclo[CCHCHCHCH]*, in the dose and purge of Ir(C2H4)2Cp. Its barrier on the bare face is 0.73 eV. Made ten times faster both ways, it raises the growth a few cycles later from 1.1e-06 to 7.8e-06, the most of 28 tried that pile up no residue. Over the last 20 of 200 more cycles the mean growth is 1.6e-06 with that haste, and 4.6e-07 without."}}, "RPBE": {"outcomes": {"50 to 200 °C": "no growth of Ir", "225 to 650 °C": "no growth of Ir, with solid C favoured"}, "°C": [100, 150, 200, 250, 300, 350, 400], "Ir in a cycle": [0, 0, 0, 0, 0, 0, 0], "Ir from the precursor alone, with no sink for its carbon": [0, 0, 0, 0, 0, 0, 0], "Ir from the precursor alone, if its residues can form solids, and its carbon graphite, with no barrier": [0, 0, 0, 0, 0, 0, 0], "C left in broken ligands by its first dose": [0, 0, 0, 0, 0, 0, 0], "at_400_°C_where_the_cycles_give_no_growth": {"left_on_each_nm2": {"C*": 2.4}, "most_limiting_step": "The face is still slowly filling with C, of which the doses remove less than they bring."}}, "rev-vdW-DF2, if every adsorbate crowds every other": {"50 to 650 °C": "no growth of Ir, with solid C favoured"}}, "one_simulated_cycle": {"about": "Cycle 100 of rev-vdW-DF2's simulation at 400 °C, on each nm². Only the largest amounts are given.", "doses": [{"dose": "Ir(C2H4)2Cp", "gases_given_off_less_taken_up": {}, "left_after_its_purge": {"CCHCHC*": 4.2, "N*": 0.42, "CCHCHCHC*": 0.12}}, {"dose": "(CH3)3CNH2", "gases_given_off_less_taken_up": {}, "left_after_its_purge": {"CCHCHC*": 4.2, "N*": 0.42, "CCHCHCHC*": 0.12}}]}, "simulated_window_up_to_400_°C": {"rev-vdW-DF2": "none", "r²SCAN+rVV10": "none", "optB88-vdW": "none", "RPBE": "none", "agreement": "No functional has one.", "rev-vdW-DF2, if every adsorbate crowds every other": "none"}}